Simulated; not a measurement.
{"material": "amorphous Hf₀.₈Si₀.₂O₂ on GaN", "family": "amorphous insulators on GaN and silicon carbide", "design": {"channel": "GaN", "host": "Hf", "guest": "Si", "share": 0.2, "nitrogen": 0}, "what": "one cell of amorphous Hf₀.₈Si₀.₂O₂", "formula": "Hf28O70Si7", "method": "Quenched from the melt with the learned potential PET-MAD, which also gave the vibrations, and relaxed with its cell in r²SCAN (our DFT code). The gap with vibrations is from one snapshot, so its difference from the gap at rest is noisy. A gap is at Γ. It passes over one filled level for every 20 anions, and up to as many empty ones that are spread over fewer than ten atoms. The optical permittivity is from r²SCAN in VASP.", "check_against_measurements": {"summary": "Barriers for holes were compared with 18 photoemission values from three groups, mostly of simple oxides on GaN. A change of insulator within one group's values was 0.63 eV off, against 1.03 eV for predicting no change, but among the metal oxides alone it was hardly better than predicting no change. Barriers for electrons failed the same check (1.6 eV off, no better than no change), and oxynitrides, the interface's own dipole and the other properties are unchecked.", "properties": {"barrier for holes": {"bar": "missed, with an error in a change of 0.63 eV, where 0.5 was allowed and predicting no change gives 1.03", "least_change_taken_as_resolved": "0.65 eV"}}, "failed": {"barrier for electrons": "an error in a change of 1.63 eV, against a bar of 0.50 and 1.60 for predicting no change"}}, "caveats": ["The hybrid's gaps of these glasses can miss those of real films by about 2 eV either way. Silica's is 9.9 eV against a measured 8.9 (Afanas'ev and Stesmans, 2000), and MgO's barriers on GaN are 2.3 eV for holes and 0.1 for electrons, against a measured 1.2 and 2.8 (Supardan and colleagues, 2019)."], "caution": "Some of these results are doubtful; see the notes after them.", "quench_ps": 14.1, "partly_crystallised": false, "density_g_cm3": 7.27, "optical_permittivity_zz": 3.498, "gap_ev": {"r2scan": 4.672, "hse06": 5.751, "dielectric_dependent_pbe0": 6.853, "dielectric_dependent_pbe0_with_vibrations": 6.481}, "cations": {"Hf": {"anions_around": 6.429, "median_bond_angstrom": 2.122}, "Si": {"anions_around": 4.143, "median_bond_angstrom": 1.64}}, "largest_force_left_ev_angstrom": 0.015, "structure_from_learned_potential": {"lattice_angstrom": [[11.337, 0.0, 0.0], [0.0, 11.337, 0.0], [0.0, 0.0, 11.337]], "sites_fractional": [["Hf", 0.4072, 0.0548, 0.6535], ["O", 0.9796, 0.2252, 0.0098], ["Hf", 0.592, 0.5476, 0.2876], ["Si", 0.384, 0.7438, 0.758], ["Hf", 0.7934, 0.8949, 0.8856], ["O", 0.9336, 0.3161, 0.4402], ["O", 0.4648, 0.9609, 0.4965], ["Hf", 0.9714, 0.8529, 0.1474], ["Si", 0.9497, 0.4449, 0.4993], ["O", 0.6994, 0.7207, 0.2791], ["Hf", 0.5095, 0.6719, 0.9735], ["O", 0.7473, 0.6084, 0.7296], ["O", 0.8247, 0.7096, 0.5247], ["O", 0.8184, 0.0664, 0.2924], ["O", 0.4452, 0.1051, 0.9837], ["O", 0.3128, 0.0128, 0.3409], ["O", 0.5679, 0.4603, 0.6432], ["Hf", 0.3513, 0.5051, 0.1172], ["O", 0.051, 0.4901, 0.589], ["O", 0.7923, 0.8693, 0.709], ["O", 0.8639, 0.5695, 0.9052], ["Hf", 0.6733, 0.5689, 0.564], ["O", 0.1144, 0.2156, 0.6063], ["Hf", 0.1811, 0.6195, 0.6388], ["Hf", 0.2044, 0.0612, 0.1995], ["O", 0.4196, 0.8606, 0.6815], ["Si", 0.0979, 0.0748, 0.6147], ["O", 0.6018, 0.3209, 0.8787], ["O", 0.6873, 0.7374, 0.9281], ["O", 0.884, 0.0444, 0.9244], ["O", 0.3091, 0.9192, 0.1202], ["O", 0.2665, 0.4663, 0.684], ["O", 0.8987, 0.8416, 0.313], ["O", 0.7308, 0.9154, 0.4734], ["Hf", 0.2423, 0.296, 0.7031], ["O", 0.6527, 0.9787, 0.9266], ["O", 0.7043, 0.2045, 0.0472], ["Hf", 0.4576, 0.7735, 0.5128], ["Hf", 0.2684, 0.7733, 0.2077], ["O", 0.0912, 0.5724, 0.9834], ["O", 0.5356, 0.62, 0.4398], ["O", 0.3999, 0.5322, 0.9475], ["Hf", 0.179, 0.8906, 0.4474], ["Hf", 0.5918, 0.1367, 0.8955], ["O", 0.3537, 0.6747, 0.6105], ["Hf", 0.3259, 0.9638, 0.9426], ["O", 0.0427, 0.0461, 0.7415], ["O", 0.7885, 0.4558, 0.11], ["Hf", 0.9221, 0.5303, 0.7375], ["O", 0.0266, 0.4503, 0.1482], ["O", 0.2141, 0.0998, 0.0197], ["O", 0.8031, 0.9282, 0.1187], ["O", 0.4096, 0.81, 0.9013], ["Si", 0.0752, 0.5927, 0.1288], ["Hf", 0.7231, 0.9132, 0.2933], ["O", 0.1275, 0.8864, 0.2754], ["O", 0.9959, 0.3989, 0.813], ["O", 0.2204, 0.9983, 0.5848], ["O", 0.2442, 0.7113, 0.7899], ["O", 0.8966, 0.2476, 0.2224], ["Hf", 0.8518, 0.1158, 0.0998], ["O", 0.1003, 0.1496, 0.306], ["O", 0.3213, 0.2008, 0.1849], ["O", 0.5539, 0.1004, 0.7323], ["Hf", 0.0618, 0.3758, 0.9712], ["Hf", 0.0946, 0.7421, 0.9038], ["O", 0.1301, 0.7445, 0.5201], ["O", 0.0267, 0.0181, 0.1102], ["O", 0.4969, 0.1576, 0.3666], ["O", 0.963, 0.5263, 0.3809], ["O", 0.3783, 0.3129, 0.8326], ["Hf", 0.6428, 0.3828, 0.0499], ["O", 0.8344, 0.4665, 0.5846], ["Hf", 0.4588, 0.288, 0.2584], ["Hf", 0.3202, 0.2434, 0.9895], ["O", 0.2304, 0.3883, 0.048], ["Hf", 0.8564, 0.6762, 0.3507], ["O", 0.9585, 0.6584, 0.1915], ["Hf", 0.9509, 0.149, 0.3796], ["O", 0.1548, 0.9106, 0.9094], ["O", 0.0203, 0.0249, 0.4996], ["O", 0.7429, 0.5171, 0.3774], ["Hf", 0.0617, 0.0829, 0.912], ["O", 0.204, 0.589, 0.201], ["O", 0.3589, 0.2145, 0.6066], ["Si", 0.4557, 0.0213, 0.3648], ["O", 0.4863, 0.6453, 0.7883], ["O", 0.4152, 0.4593, 0.2842], ["O", 0.3239, 0.7852, 0.3826], ["O", 0.3085, 0.0625, 0.7989], ["O", 0.4589, 0.3417, 0.0794], ["O", 0.9386, 0.8072, 0.9621], ["O", 0.1236, 0.7531, 0.0895], ["Hf", 0.8826, 0.414, 0.2449], ["O", 0.1622, 0.2506, 0.8713], ["O", 0.5473, 0.9452, 0.2842], ["Hf", 0.4912, 0.447, 0.7998], ["O", 0.6289, 0.526, 0.9129], ["O", 0.6217, 0.7512, 0.5936], ["O", 0.3935, 0.6896, 0.1175], ["Si", 0.7481, 0.8244, 0.5809], ["O", 0.621, 0.3639, 0.2415], ["O", 0.5607, 0.5556, 0.1149], ["Si", 0.7358, 0.614, 0.8727], ["O", 0.0365, 0.6634, 0.7479]]}, "structure_after_r2scan": {"lattice_angstrom": [[11.209, 0.034, -0.093], [0.034, 11.385, -0.174], [-0.093, -0.174, 11.305]], "sites_fractional": [["Hf", 0.3976, 0.0633, 0.6577], ["O", 0.9703, 0.2261, 0.0017], ["Hf", 0.5937, 0.55, 0.286], ["Si", 0.3897, 0.7485, 0.7587], ["Hf", 0.7896, 0.8853, 0.8884], ["O", 0.9308, 0.322, 0.4325], ["O", 0.4648, 0.968, 0.5018], ["Hf", 0.975, 0.8525, 0.147], ["Si", 0.9599, 0.4491, 0.4915], ["O", 0.6982, 0.7179, 0.2749], ["Hf", 0.5136, 0.6676, 0.9728], ["O", 0.7607, 0.6101, 0.735], ["O", 0.829, 0.7115, 0.5231], ["O", 0.8146, 0.0664, 0.2937], ["O", 0.4484, 0.1062, 0.9884], ["O", 0.31, 0.0178, 0.3471], ["O", 0.575, 0.4631, 0.6431], ["Hf", 0.3512, 0.5055, 0.1141], ["O", 0.0705, 0.4844, 0.5789], ["O", 0.7991, 0.8707, 0.7108], ["O", 0.8657, 0.5236, 0.9019], ["Hf", 0.6774, 0.5712, 0.5666], ["O", 0.0944, 0.2163, 0.6042], ["Hf", 0.1903, 0.6227, 0.6356], ["Hf", 0.2051, 0.0659, 0.2026], ["O", 0.4222, 0.8654, 0.685], ["Si", 0.0886, 0.0756, 0.6132], ["O", 0.5816, 0.3149, 0.8784], ["O", 0.7012, 0.72, 0.9389], ["O", 0.8795, 0.036, 0.9243], ["O", 0.3152, 0.9248, 0.126], ["O", 0.2907, 0.4744, 0.6892], ["O", 0.8978, 0.8413, 0.3122], ["O", 0.7278, 0.9119, 0.4737], ["Hf", 0.2181, 0.312, 0.7081], ["O", 0.6432, 0.9668, 0.92], ["O", 0.7035, 0.2034, 0.0413], ["Hf", 0.4624, 0.7811, 0.5149], ["Hf", 0.2718, 0.7784, 0.2056], ["O", 0.0879, 0.5735, 0.9885], ["O", 0.5408, 0.6247, 0.4403], ["O", 0.397, 0.5318, 0.9434], ["Hf", 0.1774, 0.8913, 0.4483], ["Hf", 0.5934, 0.1313, 0.8952], ["O", 0.3599, 0.6798, 0.608], ["Hf", 0.329, 0.9629, 0.9484], ["O", 0.0348, 0.0456, 0.7385], ["O", 0.7779, 0.461, 0.1153], ["Hf", 0.9357, 0.5257, 0.7354], ["O", 0.0179, 0.4449, 0.1484], ["O", 0.2121, 0.098, 0.0226], ["O", 0.8017, 0.9248, 0.1159], ["O", 0.4154, 0.8101, 0.9046], ["Si", 0.0706, 0.5797, 0.1332], ["Hf", 0.7228, 0.9139, 0.2925], ["O", 0.1257, 0.8883, 0.2766], ["O", 0.0479, 0.4087, 0.7959], ["O", 0.2153, 0.0022, 0.5879], ["O", 0.249, 0.7146, 0.7886], ["O", 0.8939, 0.2433, 0.2208], ["Hf", 0.8508, 0.112, 0.0985], ["O", 0.0989, 0.1524, 0.3112], ["O", 0.319, 0.2039, 0.1886], ["O", 0.5514, 0.1062, 0.7293], ["Hf", 0.0584, 0.3737, 0.9688], ["Hf", 0.101, 0.7433, 0.9069], ["O", 0.1335, 0.745, 0.5205], ["O", 0.0241, 0.0201, 0.1123], ["O", 0.4934, 0.1639, 0.3731], ["O", 0.9676, 0.5287, 0.3746], ["O", 0.3582, 0.3173, 0.8335], ["Hf", 0.6337, 0.3795, 0.0448], ["O", 0.8475, 0.4737, 0.5807], ["Hf", 0.4574, 0.2924, 0.2631], ["Hf", 0.3179, 0.2387, 0.9855], ["O", 0.2249, 0.3861, 0.0469], ["Hf", 0.8585, 0.6779, 0.3482], ["O", 0.9649, 0.6636, 0.1891], ["Hf", 0.9492, 0.1514, 0.3822], ["O", 0.1557, 0.9119, 0.9046], ["O", 0.0147, 0.0205, 0.4952], ["O", 0.7459, 0.5168, 0.3769], ["Hf", 0.0591, 0.0793, 0.9099], ["O", 0.2024, 0.5923, 0.1992], ["O", 0.3359, 0.2193, 0.6174], ["Si", 0.4546, 0.0274, 0.3709], ["O", 0.4883, 0.6452, 0.7879], ["O", 0.4149, 0.4648, 0.2844], ["O", 0.3266, 0.7907, 0.3841], ["O", 0.3112, 0.0621, 0.8087], ["O", 0.4531, 0.3411, 0.0822], ["O", 0.9404, 0.7994, 0.9602], ["O", 0.1345, 0.7703, 0.0838], ["Hf", 0.8706, 0.4084, 0.2477], ["O", 0.1546, 0.239, 0.8723], ["O", 0.5454, 0.9499, 0.2879], ["Hf", 0.472, 0.4477, 0.7879], ["O", 0.6265, 0.5179, 0.9068], ["O", 0.6264, 0.7524, 0.601], ["O", 0.3954, 0.69, 0.1165], ["Si", 0.7521, 0.8254, 0.5819], ["O", 0.622, 0.3621, 0.2427], ["O", 0.5542, 0.5488, 0.1119], ["Si", 0.7429, 0.5948, 0.8764], ["O", 0.04, 0.6618, 0.746]]}, "notes_on_the_results": {"known_limit": "Against 12 measured cases on GaN and SiC, ten of this method's conduction edges were within about 0.8 eV, as often high as low. MgO's was about 3 eV too low, and that of an oxide of Al and Ti 1.5 eV too high. So a change in the barrier for electrons between insulators was no better than predicting none. "}, "run_times": ["r²SCAN and HSE06 on the channel's crystal in our DFT code (4 atoms): 11 s on 16 vCPUs (Intel Xeon).", "melt, quench and vibrations of the glass with PET-MAD, 6 runs (105 atoms): 2,193 to 2,435 s each on 4 vCPUs (AMD EPYC).", "r²SCAN relaxation of the glass in our DFT code, 6 runs (105 atoms): 224 to 977 s each on 16 vCPUs (AMD EPYC, Intel Xeon).", "levels of the glass in our DFT code, once with HSE06 and twice with dielectric-dependent PBE0, 6 runs (105 atoms): 405 to 776 s each on 16 vCPUs (AMD EPYC, Intel Xeon).", "melt and quench of the insulator on the channel with PET-MAD, 10 runs (282 atoms): 872 to 2,160 s each on 16 vCPUs (AMD EPYC, Intel Xeon).", "r²SCAN relaxation of the stack in our DFT code, 10 runs (372 atoms): 376 to 1,390 s each on 16 vCPUs (AMD EPYC, Intel Xeon)."]}